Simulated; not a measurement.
{"formula": "CdSc2Se4", "space_group": "Fd-3m", "property": "point defect", "of": {"defect": "Sc vacancy"}, "method": {"name": "r²SCAN+rVV10 supercell at one k-point, searched from several starting structures in PBEsol, corrected for its size, and set against HSE06's band edges", "program": "VASP 6.6.1, with our DFT code for the band edges and the permittivity, and pydefect 0.10.1 for the correction", "known_error": "This sort of defect wasn't checked systematically, but donors' levels deeper than 0.1 eV were 0.4 eV from measured ones on average, and anion vacancies' 0.6 eV, and localised holes were up to 0.8 eV too deep; formation energies were 0.5 eV off for Schottky and Frenkel pairs, nearly all in halides, and a like calculation of neutral oxygen vacancies was 0.8 eV off."}, "notes": ["Charges from +3 to −3 were calculated, in a supercell of 56 atoms whose images lie 11.2 Å apart. There, at one mean-value k-point, away from Γ, VASP relaxed 26 defect structures with PBEsol, and then, with r²SCAN+rVV10, the best at each charge that the defect held. A relaxation stops, often at its first step in the second functional, once it is predicted to gain under 4 meV more in the first or 8 meV in the second, and that gain is counted. One that runs out of steps may have up to 50 meV left. The size correction (after Kumagai and Oba) uses a static permittivity of 15.5."], "caution": "Some of these results are doubtful; see the notes after them.", "values": {"host_band_gap_eV": 1.36, "stable_charges": [2, 1, -2, -3], "further_charges_may_be_stable": true, "transition_levels": [{"charges": "+2/+1", "above_valence_band_eV": 0.19, "below_conduction_band_eV": 1.17}, {"charges": "+1/-2", "above_valence_band_eV": 0.64, "below_conduction_band_eV": 0.72}, {"charges": "-2/-3", "above_valence_band_eV": 0.83, "below_conduction_band_eV": 0.53, "kind": "hole localised at the defect"}], "formation_energy_with_fermi_level_at_valence_band_top_eV": {"+3": 2.1, "+2": 1.98, "+1": 2.16, "-1": 3.59, "-2": 4.09, "-3": 4.92}, "formation_energy_with_fermi_level_in_mid_gap_eV": 2.73, "growth_for_these_energies": {"favours_the_defect": "most", "chemical_potentials_from_elements_at_0_K_eV": {"Sc": -4.95}, "in_equilibrium_with": ["elemental Se", "solid CdSe from the Materials Project"]}, "opposite_growth": {"chemical_potentials_from_elements_at_0_K_eV": {"Sc": -2.73}, "in_equilibrium_with": ["elemental Cd", "solid Sc₂Se₃ from the Materials Project"], "adds_to_formation_energy_eV": 2.22}, "unpaired_electrons": {"+2": 1, "+1": 0, "-2": 1, "-3": 0}}, "structure": {"origin_choice": 2, "cell": {"a": 11.229}, "sites": [["Cd", "8a", 0.125, 0.125, 0.125], ["Sc", "16d", 0.5, 0.5, 0.5], ["Se", "32e", 0.2596, 0.2596, 0.2596]], "relaxed_in": "r²SCAN+rVV10", "starting_structure": "a calculated one from the Materials Project"}, "ground_state": {"method": "r²SCAN+rVV10", "program": "our DFT code", "energy_above_hull_meV_per_atom": 0, "magnetic_order": "none"}, "notes_on_the_results": {"notes": ["Aligned by the mean electrostatic potential, HSE06's valence-band top lies 0.23 eV below r²SCAN+rVV10's, and its conduction-band bottom 0.27 eV above r²SCAN+rVV10's, whose gap is 0.86 eV with the supercell's settings. Unless it is said below, a deep level stays put while those edges move, so its depth changes by that edge's shift.", "The level (+1/−2) takes more than one electron at once (negative U), and there the charge 0 lies 0.70 eV higher by a hydrogen-like estimate and −1 lies 0.14 eV higher. At the level (−2/−3) the hole is localised on a single Se (one with 1 Cd and 2 Sc neighbours). Its energy is taken from the orbital that it empties, in the distorted cell with that orbital filled, since r²SCAN would spread it out, and moves with the valence-band top from r²SCAN to HSE06. In our tests holes that spread this far over their neighbours came out 0.2 to 0.3 eV too deep in a cell of the usual size.", "At a charge of −3, its 6 nearest Se (at first 2.70 Å away) move by under 0.05 Å on average. At a charge of +1, one Se atom nearby moves 2.3 Å, into the empty site, and then has 4 Se at 2.58 to 2.72 Å. At a charge of +2, with one unpaired electron and 84% of the atoms' spin on two Se, one Se atom nearby moves 2.6 Å, into the empty site, and then has 5 Se at 2.62 to 2.93 Å. At a charge of −2 the defect has the localised hole. 53% of its orbital is on one Se. The Se's bond to Cd, of 2.56 Å, lengthens by 0.06 Å, and its 2 bonds to Sc, of 2.62 Å, lengthen by 0.12 Å.", "At a charge of +3 it or the atoms near it can rearrange, but the best such structure that was found misses being stable by 0.12 eV where it comes nearest: one Se atom nearby moves 3.0 Å, into the empty site, and then has 5 Se at 2.42 to 2.66 Å.", "The following capture's numbers are only for information, and aren't settled, since the carrier is loosely trapped, and in GaN such a one's emission came out 0.8 eV too low. At a charge of −2 the defect can capture an electron from the conduction-band bottom, which frees 0.53 eV. The atoms then move, by 3.0 amu^½ Å in mass-weighted distance, and give 0.34 eV to phonons, so the emission peaks at 0.19 eV. Of that relaxation, 0.10 eV is the correction for the cell's size, mostly for the ions' polarisation beyond it. The motion and its forces are only those within the cell. By the forces that set off that motion, the phonons' mean energy is 24 meV, and so the Huang–Rhys factor is 14. That makes the band 0.21 eV wide at half its height in the cold, and 0.32 eV at 300 K. The two states' parabolas cross 0.03 eV up, which is the classical barrier to capture without light. Any error in HSE06's gap passes into these energies.", "At a charge of −1 or above, the vacancy's holes can bond the anions around it in many ways. So further starting structures brought those anions together, or moved one towards the empty site. The most promising new structures, if any, were also relaxed in r²SCAN+rVV10, and count where it finds them clearly lower. A still lower one isn't ruled out. That near the valence-band top, and at so high a charge, (+2/+1) may not lie in the gap at all, given the error of the correction for the cell's size.", "With the Fermi level at the conduction-band bottom, Cd on Sc's site and a distant vacancy of Cd together cost 1.1 eV less, so there this vacancy may turn into such a pair.", "The level (+2/+1) lies inside r²SCAN's own valence band, and would leave the gap if it moved with that edge to HSE06's. At a charge of +1 and +2 it has in effect become Se on Sc's site beside a vacancy of Se. No barrier to that change was calculated, so a plain vacancy may persist, with other levels. Only the nearest neighbours are listed, so longer bonds may be left out.", "The remaining notes are on the crystal's structure and ground state.", "At its size, the gap in r²SCAN+rVV10 is typically 20 to 40% too narrow, by our tests, and can be under half the real one."]}, "run_times": {"this_property": ["Our DFT code, r²SCAN single point, 2 runs (14 atoms): 6 s (3×3×3 k-mesh) and 10 s (5×5×5 k-mesh) on 4 vCPUs (AMD EPYC).", "Our DFT code, r²SCAN single point with band energies, 2 runs (14 atoms, 4×4×4 k-mesh): 10 s (bands at 2 k-points) and 20 s (bands at 32 k-points) on 4 vCPUs (AMD EPYC).", "Our DFT code, HSE06 single point (14 atoms, 4×4×4 k-mesh): 33 s on 16 vCPUs (AMD EPYC 9R45).", "Our DFT code, r²SCAN single point with band energies (14 atoms, 4×4×4 k-mesh, bands at 4 k-points): 5 s on 4 vCPUs (AMD EPYC 9R45).", "Our DFT code, r²SCAN DFPT Γ-point phonons, permittivity and Born charges with their ground state (14 atoms, 4×4×4 k-mesh, 6×6×6 k-mesh for the density and further k-points of its own for the field's response): 2.4 min on 4 vCPUs (Intel Xeon 6975P-C).", "pydefect, finite-size charge corrections, 37 runs: 2 to 5 s each on 4 vCPUs, summing to 92 s.", "Its runs, timed or not, include those on the perfect crystal, and any on an element, but not those behind its hull of competing phases."]}}